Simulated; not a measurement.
{"formula": "Sr2Si5N8", "space_group": "Pmn2_1", "property": "the band gap as a Kohn–Sham gap plus an explicit derivative discontinuity", "method": {"name": "the GLLB-SC potential, starting from the crystal as relaxed in r²SCAN", "program": "GPAW 26.7.0", "run_in": "GLLB-SC", "in_general": "Kuisma and colleagues' potential (2010) models exact exchange, and jumps when an electron is added. It runs self-consistently on the ground state's structure, in any antiferromagnetic order, without spin–orbit coupling. Against measured gaps (Tran and Blaha's list, 2017), at measured cells, ours err by 0.35 eV without bias for 29 common s–p semiconductors. They average 0.8 eV too high for 19 wide-gap insulators, and 0.9 too low for four copper(I) compounds. GPAW gives the levels and the discontinuity, and our own scripts find the band edges. Any check in JDFTx uses pseudopotentials from an atomic solver of our own, since it can't read GPAW's files."}, "values": {"band_gap_in_GLLB-SC_in_eV": 6.05, "excess_of_the_least_direct_gap_over_the_band_gap_in_GLLB-SC_in_eV": 0.02}, "structure": {"cell": {"a": 5.707, "b": 6.834, "c": 9.331}, "sites": [["Sr", "2a", 0, 0.117, 0], ["Sr", "2a", 0, 0.1285, 0.3682], ["Si", "2a", 0, 0.5801, 0.9071], ["Si", "2a", 0, 0.5982, 0.4663], ["Si", "2a", 0, 0.9453, 0.6907], ["Si", "4b", 0.2482, 0.6672, 0.1854], ["N", "2a", 0, 0.414, 0.5951], ["N", "2a", 0, 0.5746, 0.0965], ["N", "2a", 0, 0.8093, 0.8462], ["N", "2a", 0, 0.8255, 0.5299], ["N", "4b", 0.2473, 0.0872, 0.6964], ["N", "4b", 0.2494, 0.5559, 0.3573]], "relaxed_in": "r²SCAN", "starting_structure": "a calculated one from the Materials Project"}, "notes_on_the_results": {"notes": ["Band gap in GLLB-SC, by GPAW, on the structure that r²SCAN gave: 6.05 eV, indirect, from a point near k = (0, 0.13, 0) to Γ. At their nearest, the two edges' k-points lie 0.12 Å⁻¹ apart. The least direct gap is 6.06 eV, at Γ. Here k is in the reciprocal axes of the conventional cell.", "The Kohn–Sham levels lie 4.41 eV apart, and the derivative discontinuity raises the empty ones by 1.63 eV.", "Band gap in r²SCAN itself, by our DFT code in the ground state: 3.73 eV, indirect, from a point near k = (0, 0.2, 0) to the zone-boundary point k = (0, 0.5, 0)."]}, "run_times": {"this_calculation": ["GPAW, GLLB-SC ground state and band-edge search (30 atoms, 36 k-points): 15 min on 16 vCPUs (AMD EPYC)."]}}